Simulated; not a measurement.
{"formula": "Fe5As", "space_group": "Cmmm", "property": "magnetic ground state among collinear orders", "method": {"name": "r²SCAN", "program": "dft", "known_error": "On metals of V to Ni other than oxides and halides in our tests, it told rightly whether a magnet has a net moment or is an antiferromagnet in 82 of 96, made strong magnets' net moments 14% too large on average, and gave moments to 13 of 22 that have no magnetic order. Its competing phases and elements may have used any of our builds. Put on one zero, their energies agreed within 0.13 meV per atom in nine of ten, but about one magnetic run in fifty ended in another state."}, "notes": ["The moments are spins alone, and a site's is that within a sphere whose radius is about 0.4 of its atom's shortest bond.", "A label such as Fe1 counts that element's sites, in the structure's order.", "Moments that are too large can reverse the polarisation's sign, as they do in iron.", "r²SCAN puts the magnetic metals Cr, Fe and Co too low in energy beside many of their compounds, so one that has been made can seem unstable, most of all where that element is among its competing phases.", "In our tests r²SCAN made most magnetic metals' net moments too large, a few by over half. A weak moment can be several times too large, and even a large one may not be real."], "caution": "Some of these results are doubtful; see the notes after them.", "structure": {"cell": {"a": 3.179, "b": 11.742, "c": 3.953}, "sites": [["Fe", "2a", 0, 0, 0], ["Fe", "4i", 0, 0.3336, 0], ["Fe", "4j", 0, 0.1684, 0.5], ["As", "2c", 0.5, 0, 0.5]], "relaxed_in": "r²SCAN", "starting_structure": "a calculated one from the Alexandria database"}, "values": {"magnetic_order": "ferromagnetic", "kind_of_order_is_decided_in_this_method": true, "net_moment_μB_per_formula_unit": 13.41, "magnetisation_T": 2.12, "site_moments_μB": {"Fe1": 2.59, "Fe2": 2.87, "Fe3": 2.81, "As": -0.05}, "spin_polarisation_at_fermi_level_percent": -45, "list_of_orders": [{"order": "parallel spins", "energy_meV_per_magnetic_atom": 0}, {"order": "spins opposed in none of the Fe3–Fe3 pairs at 2.49 Å, half of the Fe1–Fe2 pairs at 2.52 Å, none of the Fe2–Fe2 pairs at 2.53 Å and none of the Fe2–Fe3 pairs at 2.54 Å", "energy_meV_per_magnetic_atom": 58}, {"order": "spins opposed in none of the Fe3–Fe3 pairs at 2.49 Å, none of the Fe1–Fe2 pairs at 2.52 Å, none of the Fe2–Fe2 pairs at 2.53 Å and half of the Fe2–Fe3 pairs at 2.54 Å", "energy_meV_per_magnetic_atom": 127}, {"order": "spins opposed in all of the Fe3–Fe3 pairs at 2.49 Å, none of the Fe1–Fe2 pairs at 2.52 Å, all of the Fe2–Fe2 pairs at 2.53 Å and none of the Fe2–Fe3 pairs at 2.54 Å", "energy_meV_per_magnetic_atom": 154}]}, "ground_state": {"method": "r²SCAN", "program": "dft", "energy_above_hull_meV_per_atom": 40}, "notes_on_the_results": {"notes": ["By their coarse meshes of k-points, the list's energies can be several meV off.", "The polarisation is averaged over about 0.1 eV, and is negative since it favours the minority spin.", "This is the lowest state found from 28 collinear starts. The list's distances and energies, per Fe, are from rougher runs with fewer k-points, on the structure relaxed from parallel spins. With the two compared states relaxed and with the full k-points, the best other state lies 52 meV per Fe higher. The list leaves out further states, from +135 up."]}}